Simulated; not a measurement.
{"formula": "LaGeBO5", "space_group": "P3_1", "property": "surface energy and band edges", "of": {"face": "(1 0 -1 0)", "terminations": ["O, with O at 0.97 Å, LaGe at 1.21 Å and O at 1.61 Å beneath it as cut", "O, with O at 0.83 Å, LaGe at 1.18 Å and O at 1.72 Å beneath it as cut"]}, "method": {"name": "r²SCAN on a slab, with HSE06 for the band edges that are marked so", "program": "dft", "known_error": "In our tests on ten faces, ionisation energies were on average 0.4 eV off in HSE06 and 0.8 in r²SCAN, and up to 1.1 and 1.7 too low (MgO), and seven faces' affinities 0.3 and 0.4 eV off on average, and up to 0.9 and 1.2; the surface energy is untested."}, "notes": ["The band edges are the crystal's own, and leave out the face's states in the gap, which either side may hold.", "The cut isn't flat, but goes round some atoms.", "The cut breaks 16.6 La–O (2.41 to 2.73 Å) bonds per nm², for the two new faces together.", "The slab's two sides differ, so its energy and stress are their means, and any pair of numbers is in the order of the terminations.", "The slab is bare and stoichiometric. A learned potential (PET-OMat) chose its cut and starting positions, from which r²SCAN relaxed it, with its middle held. A reconstruction may have been missed.", "The remaining notes are on the crystal's structure and ground state.", "The gap in r²SCAN is typically 20 to 30% too narrow, by our tests."], "values": {"mean_surface_energy_J_per_m2": 0.97, "ionisation_energy_eV": [7.59, 7.61], "electron_affinity_eV": [2.72, 2.74], "ionisation_energy_hse06_eV": [8.44, 8.46], "electron_affinity_hse06_eV": [2.35, 2.37], "filled_surface_states_above_valence_top_eV": 0.59, "mean_tensile_surface_stress_averaged_over_directions_N_per_m": 2.0, "outer_atoms_move_out_from_slab_middle_A": [{"O": -0.21}, {"O": -0.22}]}, "structure": {"cell": {"a": 7.016, "c": 6.866}, "sites": [["La", "3a", 0.0017, 0.412, 0], ["Ge", "3a", 0.4207, 0.006, 0.167], ["B", "3a", 0.0144, 0.8992, 0.9736], ["O", "3a", 0.0137, 0.0571, 0.11], ["O", "3a", 0.1394, 0.6126, 0.6728], ["O", "3a", 0.1549, 0.3479, 0.3452], ["O", "3a", 0.3266, 0.1419, 0.3257], ["O", "3a", 0.5478, 0.3897, 0.6564]], "relaxed_in": "r²SCAN", "starting_structure": "a measured one from the Crystallography Open Database", "slab": {"atoms": 72, "thickness_A": 18.2, "surface_cell": {"a": 6.87, "b": 7.02, "gamma": 90.0}}}, "ground_state": {"method": "r²SCAN", "program": "dft", "energy_above_hull_meV_per_atom": 0, "magnetic_order": "none"}, "run_times": {"this_property": ["The learned potential PET-OMat, first guess at the structure, which DFT may not use (24 atoms): 11 s on 4 vCPUs (AMD EPYC).", "The learned potential PET-OMat, screening and relaxations of candidate slabs, 4 runs (at most 128 atoms): from 3.0 min (1 face) to 9.8 min (13 faces) on 16 vCPUs, summing to 20 min.", "r²SCAN single point, 22 runs: from 11 s (24 atoms, 54 k-points) to 11 min (144 atoms, 32 k-points, cell with vacuum) on 16 vCPUs (AMD EPYC), summing to 68 min.", "r²SCAN single point, 3 runs (24 atoms): from 25 s (36 k-points) to 29 s (42 k-points) on 4 vCPUs (AMD EPYC), summing to 80 s.", "r²SCAN relaxation in a fixed cell, 4 runs (cell with vacuum): from 41 s (48 atoms, 9 k-points, 7 steps) to 8.1 min (144 atoms, 6 k-points, 17 steps) on 16 vCPUs (AMD EPYC), summing to 12 min.", "r²SCAN single point with band energies, 2 runs (cell with vacuum): 85 s (72 atoms, 9 k-points, bands at 20 k-points) and 5.6 min (144 atoms, 6 k-points, bands at 17 k-points) on 16 vCPUs (AMD EPYC).", "r²SCAN single point with band energies, 2 runs (24 atoms, bands at 1 k-point): 12 s (18 k-points) and 15 s (3×3×3 k-mesh) on 4 vCPUs (AMD EPYC).", "HSE06 single point with band energies (24 atoms, 18 k-points, bands at 2 k-points): 27 s on 16 vCPUs (AMD EPYC).", "HSE06 single point (48 atoms, 4 k-points, cell with vacuum): 17 min on 16 vCPUs (AMD EPYC).", "Together these used 33 vCPU-hours.", "These runs were for 6 cuts of its faces together."]}}